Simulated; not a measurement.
{"formula": "CoPt6Cu", "space_group": "P4/mmm", "property": "band gap", "method": {"name": "HSE06, without phonons or spin–orbit coupling", "program": "dft", "known_error": "In our tests HSE06 closed several narrow gaps, of up to 0.3 eV, and an optical one of 0.75 eV. A zero can also be false where the real crystal has a lower symmetry."}, "notes": ["The remaining notes are on the crystal's structure and ground state.", "r²SCAN can give a metal moments that are too large, or that the real one lacks, and can choose the wrong order."], "structure": {"cell": {"a": 3.864, "c": 7.743}, "sites": [["Co", "1a", 0, 0, 0], ["Pt", "1c", 0.5, 0.5, 0], ["Pt", "1d", 0.5, 0.5, 0.5], ["Pt", "4i", 0, 0.5, 0.2494], ["Cu", "1b", 0, 0, 0.5]], "relaxed_in": "r²SCAN", "starting_structure": "a calculated one from the Alexandria database"}, "values": {"band_gap_eV": 0.0}, "ground_state": {"method": "r²SCAN", "program": "dft", "energy_above_hull_meV_per_atom": 0, "band_gap_eV": 0.0, "band_gap_with_spin_orbit_eV": 0.0, "magnetic_order": "antiferromagnetic"}, "run_times": {"this_property": ["HSE06 single point with band energies (16 atoms, 72 k-points, bands at 8 k-points, spin-polarised): 2.2 min on 16 vCPUs (AMD EPYC).", "HSE06 single point (16 atoms, 72 k-points, spin-polarised): 2.3 min on 16 vCPUs (Intel Xeon).", "Together these used 73 vCPU-minutes."]}}